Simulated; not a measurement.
{"formula": "Ca6P2N", "space_group": "P2_1/c", "property": "magnetic ground state among collinear orders", "method": {"name": "r²SCAN+rVV10", "program": "dft", "known_error": "On metals with no moment on V to Ni or in an f shell in our tests, it told rightly whether a magnet has a net moment or is an antiferromagnet in 4 of 7, gave moments to 7 of 18 that have no magnetic order, and made weak magnets' moments several times too large. Its competing phases and elements may have used any of our builds. Put on one zero, their energies agreed within 0.13 meV per atom in nine of ten, but about one magnetic run in fifty ended in another state."}, "notes": ["The moments are spins alone, and a site's is that within a sphere whose radius is about 0.4 of its atom's shortest bond.", "A label such as Ca1 counts that element's sites, in the structure's order.", "The polarisation is averaged over about 0.1 eV.", "r²SCAN+rVV10 can give a metal moments that are too large, or that the real one lacks, and can choose the wrong order."], "caution": "Some of these results are doubtful; see the notes after them.", "values": {"magnetic_order": "ferromagnetic", "kind_of_order_is_decided_in_this_method": true, "net_moment_μB_per_formula_unit": 1.0, "magnetisation_T": 0.052, "site_moments_μB": {"Ca1": 0.04, "Ca2": 0.03, "P": 0.03}, "spin_polarisation_at_fermi_level_percent": 100, "whole_band_gap_of_the_insulating_spin_eV": 0.63, "list_of_orders": [{"order": "parallel spins", "energy_meV_per_magnetic_atom": 0}, {"order": "parallel spins with another filling of the orbitals", "energy_meV_per_magnetic_atom": 13.1}, {"order": "no moments", "energy_meV_per_magnetic_atom": 32}]}, "structure": {"cell": {"a": 6.514, "b": 7.55, "c": 11.119, "beta": 124.46}, "sites": [["Ca", "4e", 0.1212, 0.0381, 0.2436], ["Ca", "4e", 0.2134, 0.7101, 0.0574], ["Ca", "4e", 0.3671, 0.1586, 0.0601], ["P", "4e", 0.2921, 0.1081, 0.7451], ["N", "2a", 0, 0, 0]], "relaxed_in": "r²SCAN+rVV10", "starting_structure": "a calculated one from the Alexandria database"}, "ground_state": {"method": "r²SCAN+rVV10", "program": "dft", "energy_above_hull_meV_per_atom": 63}, "notes_on_the_results": {"notes": ["By their coarse meshes of k-points, the list's energies can be several meV off.", "This is the lowest state found from ten collinear starts. The list's distances and energies, per Ca or P atom, are from rougher runs with fewer k-points, on the structure relaxed from parallel spins. With the two compared states relaxed and with the full k-points, the best other state lies 29 meV per Ca or P atom higher. Most of the moment lies outside the spheres of the atoms that count as magnetic, so these energies aren't couplings between those atoms' spins. The list leaves out further states, from +13.1 up.", "It is a half-metal, with its gap in the minority spin.", "The ground state's bands, in r²SCAN+rVV10, touch or overlap only slightly, and that functional can close a real gap."]}}